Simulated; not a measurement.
{"step": "CH2OH* → CHOH* + H*", "face": "CoSi₂(110)", "about": "Part of a network of reactions for the thermal atomic layer deposition of CoSi2 on itself. The slab was cut from the crystal at rev-vdW-DF2's lattice (a = 5.349 Å), and is 7.6 Å thick, with its lowest 60% of atoms held and Co and Si outermost. In rev-vdW-DF2 its surface energy is 16% above that of the lowest face that was tried, (111), at chemical potentials midway between those of the film's equilibria with its two neighbouring solids. In rev-vdW-DF2's tests of this slab with Cl, CO and an adatom, a finer k-mesh than the energies' moved an energy of adsorption by up to 0.03 eV (1.8%), a wider cell (where the site was the same) by 0.02 eV (1.3%), and more held layers by 0.03 eV (1.8%), where the percentages are of those energies' mean size.", "method": "Plane-wave PAW DFT in our DFT code. rev-vdW-DF2 made the structures and vibrations, from starts that learned potentials proposed, and r²SCAN+rVV10, optB88-vdW and RPBE are single points on those structures. optB88-vdW is close kin to rev-vdW-DF2, so their agreement shows little, and RPBE has no dispersion, so it binds large fragments too weakly. A star marks what is adsorbed. Each fragment is alone in its cell on a clean face, where a film that grows is crowded and rough. Energies are electronic, with no zero-point energy unless they say so. The slab is Co30Si60, with its lowest 54 atoms held, in a cell of 1.21 nm² by 22.5 Å, with a dipole correction. Its k-mesh is 2×2 shifted for structures and 3×3 shifted for energies, which are extrapolated from a Gaussian smearing of 0.2 eV. Each energy had a search for lower electronic states. rev-vdW-DF2's also tested for a magnet, and the other methods have spin only where it found one. Wavenumbers are with the slab held still, so by the reduced mass the stretch of a bond to one of its atoms is too low, by up to about half where that atom is much the lighter. Reactants and products are each at their lowest found, and apart, from runs that aren't among those timed here. Atoms count as bonded within 1.22 times the sum of their covalent radii plus 0.1 Å, and hollows of different stacking aren't told apart.", "search": "The learned potential PET-MAD began 18 scans and 40 guesses with the bonds half made, and refined the lowest, which it also tried at 24 other places. Another learned potential climbed from 32 copies of the lowest tops. DFT tried 4 of the lowest paths, and a lower one may exist. Moves between sites and conformers are taken to be faster than the step. One calculator jumped between all these structures, which is the likely cause of any warning on its trajectory's energy.", "known_errors": ["Against 15 barriers of small molecules on Ru, Rh, Ir and NiAl, derived from measurements (three are those of functionals that match molecular beams, one of them RPBE), the mean absolute error was 0.41 eV (46% of the mean size) in rev-vdW-DF2, 0.50 (55%) in r²SCAN+rVV10, 0.35 (39%) in optB88-vdW and 0.16 (18%) in RPBE. On average rev-vdW-DF2 put the 7 from the gas 0.56 eV (77%) too low, the 5 splittings on the surface 0.29 eV (31%) too low and the 3 recombinations 0.28 eV (22%) too high. In rev-vdW-DF2, 29 differences between them of over 0.2 eV (0.87 on average) were 58% off, and 86% had the right sign. So rev-vdW-DF2 missed our pass mark (0.2 eV and 25%, with differences under 50% off and 85% right in sign). RPBE met it. Trends between faces are barely tested. No measured case had a halogen, a precursor or a large ligand, or was on Mo or a silicide.", "A random 162 steps were searched again on PET-MAD alone, about three times as hard and from another seed. In rev-vdW-DF2 its top was over 0.1 eV lower (about 14% of a typical barrier) in 24, and that much higher in 11. Only 10 of the lower ones were converged saddles that lead to the products, and those were at most 0.5 eV lower.", "As a test of the program alone, VASP made r²SCAN+rVV10 single points on the same structures for 1099 steps of smaller fragments without spin. Its barriers differed from our DFT code's by a mean 0.004 eV (0.6% of their mean size), and by at most 0.03."], "outcome": "The top is a saddle that was converged on DFT's forces, with a negative curvature along its mode. DFT relaxations from its two sides gave the structures before and after it. Those could stop at 0.05 eV/Å, so either may be a shelf and no true minimum.", "top_above_the_reactants_eV": {"rev-vdW-DF2": 0.73, "r²SCAN+rVV10": 0.67, "optB88-vdW": 0.85, "RPBE": 0.65, "range": "0.20 eV, 28% of their mean size (0.18 eV without RPBE)"}, "reaction_energy_eV": {"rev-vdW-DF2": 0.29, "r²SCAN+rVV10": 0.21, "optB88-vdW": 0.35, "RPBE": 0.22, "range": "0.14 eV, 52% of their mean size (0.14 eV without RPBE)", "signs": "agree"}, "rates": {"about": "By transition-state theory, at kT/h over the highest in free energy of the top and the two sides, with no tunnelling, diffusion or count of equivalent paths. Where two fragments meet, a constant is per site, and is to be multiplied by both coverages. The adsorbate's atoms vibrate harmonically on a rigid slab, with imaginary modes and those under 50 cm⁻¹ raised to that, which understates the entropy of what is loosely bound.", "°C": [200, 300, 400], "forward": {"rev-vdW-DF2_zero_point_change_to_the_top_eV": -0.15, "rev-vdW-DF2_prefactor_over_the_top_at_300_°C_per_s": "1.4e+13", "log10_rate_constant_per_s": {"rev-vdW-DF2": [6.9, 8.1, 8.9], "r²SCAN+rVV10": [7.5, 8.5, 9.3], "optB88-vdW": [5.6, 7.0, 8.0], "RPBE": [7.8, 8.8, 9.5], "range": [2.2, 1.8, 1.5], "range_without_RPBE": [1.9, 1.5, 1.3]}}, "backward": {"rev-vdW-DF2_zero_point_change_to_the_top_eV": -0.01, "rev-vdW-DF2_prefactor_over_the_top_at_300_°C_per_s": "7.4e+12", "log10_rate_constant_per_s": {"rev-vdW-DF2": [8.3, 9.1, 9.7], "r²SCAN+rVV10": [8.1, 9.0, 9.6], "optB88-vdW": [7.7, 8.6, 9.3], "RPBE": [8.4, 9.2, 9.8], "range": [0.7, 0.6, 0.5], "range_without_RPBE": [0.6, 0.5, 0.4]}}}, "in_rev-vdW-DF2": {"apart": {"CH2OH*": "C to 1 Si; O to 1 Si", "CHOH*": "C to 2 Si", "H*": "H to 1 Co and 1 Si"}, "along_the_path": {"before": {"eV_against_the_top_on_the_structures_mesh": -0.25, "parting_C1–H2_Å": 1.18, "bonded": "C to 1 Co and 1 Si; H to 1 Co"}, "top": {"eV_against_the_top_on_the_structures_mesh": 0.0, "parting_C1–H2_Å": 1.58, "bonded": "C to 1 Co and 1 Si; H to 1 Co and 1 Si"}, "after": {"eV_against_the_top_on_the_structures_mesh": -0.06, "parting_C1–H2_Å": 2.01, "bonded": "C to 1 Co and 1 Si; H to 1 Co and 1 Si"}}, "at_the_top": {"bonds_to_the_slab_Å": {"C1–Si(s)": [1.9], "C1–Co(s)": [2.18], "H2–Co(s)": [1.58], "H2–Si(s)": [1.88]}, "own_bonds_Å": {"C1–H3": 1.1, "C1–O4": 1.37, "O4–H5": 0.98}, "bader_charge_e": -0.78, "bader_charges_e": {"C1": -0.17, "H2": -0.17, "H3": 0.06, "O4": -1.05, "H5": 0.54}, "work_function_eV": {"clean": 5.09, "with_it": 5.08}, "d_band_centre_of_the_bonded_atoms_when_clean_eV": -1.17, "largest_move_of_a_slab_atom_Å": 0.15, "wavenumbers_cm-1": "700i 103 136 293 320 460 558 662 1022 1088 1189 1357 1624 2985 3486", "structure_Å": "C1 0.00 0.00 1.58; H2 -0.28 1.50 1.19; H3 -1.06 0.04 1.88; O4 0.77 -0.06 2.71; H5 1.70 -0.23 2.45; Co(s) 0.84 1.33 0.08; Si(s) 0.39 -1.03 0.03; Si(s) -1.02 2.74 -0.02"}}, "run_times": ["a search for a fragment's poses with the learned potential PET-MAD (95 atoms): 493 s on 16 vCPUs (Intel Xeon).", "a search for a step's saddles with the learned potential PET-MAD (95 atoms): 2,245 s on 16 vCPUs (Intel Xeon).", "rev-vdW-DF2 search for a saddle and its ends in our DFT code, with the learned potential PET-MAD choosing the steps, 2 runs (95 atoms): 469 to 1,047 s each on 16 vCPUs (Intel Xeon).", "rev-vdW-DF2 relaxation of a slab in our DFT code (90 atoms): 25 s on 16 vCPUs (AMD EPYC).", "rev-vdW-DF2 single point on a slab in our DFT code, with a search for lower electronic states, 3 runs (90 to 95 atoms): 28 to 364 s each on 16 vCPUs (AMD EPYC).", "r²SCAN+rVV10 single point on a slab in our DFT code, with a search for lower electronic states, 2 runs (90 to 95 atoms): 120 to 234 s each on 16 vCPUs (AMD EPYC, Intel Xeon).", "optB88-vdW single point on a slab in our DFT code, with a search for lower electronic states, 2 runs (90 to 95 atoms): 46 to 55 s each on 16 vCPUs (AMD EPYC, Intel Xeon).", "RPBE single point on a slab in our DFT code, with a search for lower electronic states, 2 runs (90 to 95 atoms): 31 to 50 s each on 16 vCPUs (AMD EPYC, Intel Xeon).", "searches for saddles and their ends with a learned potential, and not DFT (95 atoms): 17 s on one shared H100.", "rev-vdW-DF2 force constants of an adsorbate by finite differences in our DFT code (95 atoms): 943 s on 16 vCPUs (Intel Xeon)."]}